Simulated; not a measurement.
{"formula": "TaRhCuGa", "space_group": "F-43m", "property": "effective masses", "method": {"name": "r²SCAN without spin–orbit coupling or phonons, as the bare bands' conductivity masses, averaged over each edge's carriers at 300 K", "program": "The DFT code and BoltzTraP2 26.3.1", "known_error": "Our tests don't cover masses that fail their checks, or that are from a gap under 0.1 eV."}, "notes": ["Carrier masses, by BoltzTraP2 on the DFT code's bands in r²SCAN without spin–orbit coupling, whose gap is 0.08 eV. They are averaged over the carriers in all of a band edge's valleys at 300 K, with one relaxation time. Below, k is in the reciprocal axes of the conventional cell. The figures in these notes are only a guide, and aren't given as values.", "The remaining notes are on the crystal's structure and ground state.", "In an intermetallic compound, boride, carbide or silicide of a transition metal, the gap in r²SCAN can be too wide as well as too narrow."], "caution": "Some of these results are doubtful; see the notes after them.", "values": {"electron_mass_mₑ": null, "hole_mass_mₑ": null}, "structure": {"cell": {"a": 6.124}, "sites": [["Ta", "4a", 0, 0, 0], ["Rh", "4c", 0.25, 0.25, 0.25], ["Cu", "4d", 0.75, 0.75, 0.75], ["Ga", "4b", 0.5, 0.5, 0.5]], "relaxed_in": "r²SCAN", "starting_structure": "a calculated one from the Open Quantum Materials Database"}, "ground_state": {"method": "r²SCAN", "program": "dft", "energy_above_hull_meV_per_atom": 100, "magnetic_order": "none"}, "notes_on_the_results": {"notes": ["Electrons, whose edge lies at X: 1.01 mₑ in all directions. Their density-of-states mass, with all bands and valleys, is 2.28 mₑ. At the edge's own wavevector, the next band lies 0.57 eV higher. Among the states within 0.1 eV of the edge, that vertical distance is no smaller.", "Holes, whose edge lies at a point near k = (0.4, 0.4, 0): 0.84 mₑ in all directions. Their density-of-states mass, with all bands and valleys, is 5.11 mₑ. At the edge's own wavevector, the next band lies 1.36 eV lower. Among the states within 0.1 eV of the edge, that vertical distance falls to about 0.28 eV.", "With a gap under 0.1 eV the masses are unsure, since a slight error in the levels could close it, or change a light mass greatly.", "The remaining notes are on the crystal's structure and ground state.", "Spin–orbit coupling takes the ground state's density of states at the Fermi level from 0.00 to 0.05 per eV per atom."]}, "run_times": {"this_property": ["r²SCAN single point with band energies, 7 runs (4 atoms, 7×7×7 k-mesh): from 3 s (bands at 15 k-points) to 19 s (bands at 320 k-points) on 4 vCPUs, summing to 60 s.", "BoltzTraP2, band interpolation and Boltzmann transport (4 atoms, 3 bands, 476 irreducible k-points): 34 s on 4 vCPUs (AMD EPYC).", "Together these used 6.3 vCPU-minutes."]}}